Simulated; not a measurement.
{"step": "Mo((CH3)3CN)2(N(CH3)2)2* → Mo((CH3)3CN)(N(CH3)2)2* + (CH3)3CN*", "covered_by": "Si*, 20 in the cell, or 11.4 a nm²", "face": "Mo(110)", "about": "Part of a network of reactions for the thermal atomic layer deposition of Mo on itself. The slab was cut from the crystal at rev-vdW-DF2's lattice (a = 3.149 Å), and is 6.7 Å thick, with its lowest 50% of atoms held. In rev-vdW-DF2's tests of this slab with Cl, CO and an adatom, a finer k-mesh than the energies' moved an energy of adsorption by up to 0.03 eV (1.5%), a wider cell (where the site was the same) by 0.02 eV (0.8%), and more held layers by 0.02 eV (0.9%), where the percentages are of those energies' mean size. ", "method": "Plane-wave PAW DFT in our DFT code. rev-vdW-DF2 made the structures and vibrations, from starts that learned potentials proposed, and r²SCAN+rVV10, optB88-vdW and RPBE are single points on those structures. optB88-vdW is close kin to rev-vdW-DF2, so their agreement shows little. RPBE has no dispersion, so it binds large fragments too weakly, to the slab and to each other. A star marks what is adsorbed. Energies are electronic, with no zero-point energy unless they say so. PET-MAD ran with D3 dispersion. The slab is Mo100, with its lowest 50 atoms held, in a cell of 1.75 nm² by 27.5 Å, with a dipole correction. Its k-mesh is 2×2 shifted for structures and 3×3 for energies, which are extrapolated from a Gaussian smearing of 0.2 eV. Each energy had a search for lower electronic states. rev-vdW-DF2's also tested for a magnet, and the other methods have spin only where it found one. In a bond or a structure the slab's atoms are marked (s) and the layer's (l), and z is from the slab's highest atom under the layer alone. Atoms count as bonded within 1.22 times the sum of their covalent radii plus 0.1 Å, and hollows of different stacking aren't told apart. Wavenumbers are with the slab held still, so by the reduced mass the stretch of a bond to one of its atoms is too low, by up to about half where that atom is much the lighter. The layer is held still too, so the stretch of a heavy atom's bond to one of its light atoms can be several times too low. The layer serves as the surface. Its atoms stay near their places in the lowest arrangement found in which all touch the slab, and none of the slab's moves by over about 1.8 Å. Each energy is taken against that layer alone. Whatever the equation names is added to the whole layer. Whether such a layer would form, or last at a process's temperature, isn't tested here. Each reactant and product is at its lowest found, in a cell of its own with the whole layer.", "the_layer_alone_in_rev-vdW-DF2": {"copies_by_their_bonds": {"Si to 3 Mo": 12, "Si to 4 Mo": 8}, "contacts_of_bonding_length_between_copies": {"Si–Si": 28}}, "search": "The learned potential PET-MAD began 18 scans and 40 guesses with the bonds half made, and refined the lowest. DFT tried 2 of its lowest paths, and a lower one may exist. Moves between sites are taken to be faster than the step.", "known_errors": ["Against 15 barriers of small molecules on Ru, Rh, Ir and NiAl, derived from measurements (three are those of functionals that match molecular beams, one of them RPBE), the mean absolute error was 0.41 eV (46% of the mean size) in rev-vdW-DF2, 0.50 (55%) in r²SCAN+rVV10, 0.35 (39%) in optB88-vdW and 0.16 (18%) in RPBE. On average rev-vdW-DF2 put the 7 from the gas 0.56 eV (77%) too low, the 5 splittings on the surface 0.29 eV (31%) too low and the 3 recombinations 0.28 eV (22%) too high. In rev-vdW-DF2, 29 differences between them of over 0.2 eV (0.87 on average) were 58% off, and 86% had the right sign. So rev-vdW-DF2 missed our pass mark (0.2 eV and 25%, with differences under 50% off and 85% right in sign). RPBE met it. Trends between faces are barely tested. No measured case had a halogen, a precursor or a large ligand, or was on Mo or a silicide.", "In all 26 whole reactions that were checked against tabulated enthalpies (of metal halides, carbonyls and RuO₄), all four methods put the way from the gaseous precursor to the film too far uphill, by a mean 1.6 to 1.9 eV a molecule (47% to 57% of the mean size). Their spread doesn't show this error, and how it's shared among the steps is unknown.", "That check is of clean faces. Among spectators only two values were checked, water's binding among O on Ru and CO's barrier to burning among O on Rh (with 0.44 of a layer, against the measured 0.5), and the mean absolute error was 0.18 eV (20% of the mean size) in rev-vdW-DF2, 0.33 (37%) in r²SCAN+rVV10, 0.18 (21%) in optB88-vdW and 0.27 (30%) in RPBE. These are too few for a pass.", "A lower arrangement may exist. A fragment that is no step's reactant has seldom had such a start.", "Of 161 random states and tops on covered faces, a search twice as long from another seed found one lower by over 0.1 eV for 29 (18%), by 1.12 eV at most, and only a higher one for 25. It found one for 1 of the 2 that had none.", "In 14 random cases with no spin in the narrower cells, VASP's r²SCAN+rVV10 gave the saddles' heights over their two ends within 0.008 eV of this program's on average (1.0% of their mean size), and 0.04 eV at worst."], "outcome": "The top is a saddle that was converged on DFT's forces, with a negative curvature along its mode. DFT relaxations from its two sides gave the structures before and after it. Those could stop at 0.05 eV/Å, so either may be a shelf and no true minimum.", "top_above_the_reactants_eV": {"covered": {"rev-vdW-DF2": 0.87, "r²SCAN+rVV10": 0.92, "optB88-vdW": 0.89, "RPBE": 0.93, "range": "0.06 eV, 7% of their mean size (0.05 eV without RPBE)"}, "clean": {"rev-vdW-DF2": 0.46, "r²SCAN+rVV10": 0.46, "optB88-vdW": 0.44, "RPBE": 0.21}}, "top_above_the_free_molecule_eV": {"covered": {"rev-vdW-DF2": -1.71, "r²SCAN+rVV10": -2.34, "optB88-vdW": -1.74, "RPBE": 1.95, "range": "4.29 eV, 222% of their mean size (0.63 eV without RPBE)", "signs": "differ, but only by RPBE's"}, "clean": {"rev-vdW-DF2": -4.22, "r²SCAN+rVV10": -4.81, "optB88-vdW": -4.24, "RPBE": -0.22}}, "rise_of_the_top_from_the_clean_face_eV": {"rev-vdW-DF2": 2.5, "r²SCAN+rVV10": 2.47, "optB88-vdW": 2.5, "RPBE": 2.17, "range": "0.33 eV, 14% of their mean size (0.03 eV without RPBE)", "signs": "agree"}, "rates": {"about": "By transition-state theory, at kT/h over the highest in free energy of the top and the two sides, with no tunnelling, diffusion or count of equivalent paths. Where two fragments meet, a constant is per site, and is to be multiplied by both coverages. The adsorbate's atoms vibrate harmonically on a rigid slab, with imaginary modes and those under 50 cm⁻¹ raised to that, which understates the entropy of what is loosely bound. They leave out the layer's own vibrations and the entropy of its arrangements. The products apart have no energy here, so no rise to them is counted.", "°C": [200, 300, 400], "forward": {"rev-vdW-DF2_zero_point_change_to_the_top_eV": -0.04, "rev-vdW-DF2_prefactor_over_the_top_at_300_°C_per_s": "1.3e+13", "log10_rate_constant_per_s": {"rev-vdW-DF2": [4.2, 5.8, 6.9], "r²SCAN+rVV10": [3.7, 5.4, 6.6], "optB88-vdW": [4.0, 5.6, 6.8], "RPBE": [3.6, 5.3, 6.5], "range": [0.6, 0.5, 0.4], "range_without_RPBE": [0.5, 0.4, 0.3]}}, "from_the_gas": {"about": "Of an ideal gas that is trapped at every collision, and then either leaves or takes this step, on 15 sites a nm².", "collisions_per_site_and_s_at_10_Pa": [4500.0, 4100.0, 3700.0], "log10_chance_per_collision": {"rev-vdW-DF2": [0.0, 0.0, -0.1], "r²SCAN+rVV10": [0.0, 0.0, 0.0], "optB88-vdW": [0.0, 0.0, -0.1], "RPBE": [-33.3, -29.5, -26.8], "range": [33.3, 29.5, 26.8], "range_without_RPBE": [0.0, 0.0, 0.1]}}}, "in_rev-vdW-DF2": {"apart": {"Mo((CH3)3CN)2(N(CH3)2)2*": "Mo to 4 Si; N to 1 Si (×3)"}, "along_the_path": {"before": {"eV_against_the_top_on_the_structures_mesh": -0.81, "parting_Mo1–N29_Å": 2.01, "bonded": "Mo to 4 Si; N to 1 Si (×3)"}, "top": {"eV_against_the_top_on_the_structures_mesh": 0.0, "parting_Mo1–N29_Å": 2.36, "bonded": "Mo to 4 Si; N to 1 Si (×2); N to 2 Si"}, "after": {"eV_against_the_top_on_the_structures_mesh": -0.7, "parting_Mo1–N29_Å": 3.77, "bonded": "Mo to 4 Si; N to 1 Si (×2); N to 2 Si"}}, "at_the_top": {"bonds_to_the_slab_Å": {"Mo1–Si(l)": [2.47, 2.54, 2.96, 3.03], "N15–Si(l)": [1.75], "N29–Si(l)": [1.81, 2.13], "N34–Si(l)": [1.88]}, "own_bonds_Å": {"C2–C6": 1.53, "C6–C7": 1.54, "C6–C11": 1.54, "Mo1–N15": 2.03, "C6–N15": 1.51, "C16–C20": 1.53, "C20–C21": 1.53, "C20–C25": 1.54, "Mo1–N29": 2.36, "C20–N29": 1.51, "Mo1–N34": 2.4, "C30–N34": 1.48, "N34–C35": 1.49, "Mo1–N43": 1.97, "C39–N43": 1.45, "N43–C44": 1.46}, "bader_charge_e": -2.18, "bader_charges_e": {"Mo1": 1.25, "C2": 0.02, "C6": 0.33, "C7": 0.01, "C11": 0.01, "N15": -1.5, "C16": -0.0, "C20": 0.33, "C21": 0.02, "C25": -0.0, "N29": -1.55, "C30": 0.29, "N34": -1.35, "C35": 0.28, "C39": 0.32, "N43": -1.04, "C44": 0.33}, "work_function_eV": {"the_layer_alone": 5.12, "with_it": 3.66}, "wavenumbers_cm-1": "129i 64 67 82 84 105 113 126 126 139 147 155 161 174 181 188 190 206 210 215 231 240 251 264 269 273 282 288 291 298 308 317 331 340 346 353 374 381 384 409 417 456 470 482 507 528 537 545 631 771 774 875 880 887 892 898 903 905 925 932 936 997 1003 1007 1008 1010 1019 1048 1068 1096 1098 1128 1129 1136 1143 1184 1191 1197 1204 1207 1218 1333 1338 1341 1344 1365 1372 1378 1381 1399 1405 1408 1410 1410 1412 1414 1416 1419 1422 1425 1428 1433 1434 1437 1439 1444 1450 1451 1458 1460 1463 2870 2878 2902 2903 2906 2914 2918 2928 2930 2941 2958 2963 2967 2971 2992 2994 2995 3001 3011 3013 3013 3022 3023 3028 3033 3042 3052 3056 3068 3093", "structure_Å": "Mo1 0.00 0.00 3.83; C2 1.76 1.97 6.16; H3 2.51 1.17 6.26; H4 2.01 2.75 6.89; H5 0.78 1.56 6.43; C6 1.78 2.58 4.75; C7 0.95 3.88 4.73; H8 0.94 4.31 3.72; H9 1.41 4.62 5.40; H10 -0.08 3.72 5.05; C11 3.23 2.97 4.42; H12 3.57 3.72 5.15; H13 3.31 3.43 3.42; H14 3.91 2.11 4.47; N15 1.19 1.64 3.72; C16 -2.74 3.44 4.02; H17 -3.39 3.51 3.13; H18 -1.74 3.81 3.72; H19 -3.15 4.11 4.79; C20 -2.68 2.00 4.52; C21 -1.91 1.93 5.84; H22 -2.05 0.96 6.33; H23 -2.28 2.71 6.52; H24 -0.84 2.09 5.68; C25 -4.12 1.53 4.82; H26 -4.52 2.11 5.67; H27 -4.79 1.70 3.97; H28 -4.15 0.46 5.08; N29 -2.05 1.11 3.47; C30 3.15 -0.80 4.58; H31 3.40 0.18 4.17; H32 4.03 -1.46 4.45; H33 2.95 -0.72 5.66; N34 1.97 -1.37 3.91; C35 1.74 -2.70 4.53; H36 0.76 -3.10 4.26; H37 2.53 -3.41 4.22; H38 1.80 -2.60 5.62; C39 -2.16 -1.59 5.41; H40 -2.77 -1.36 4.53; H41 -2.68 -1.20 6.31; H42 -2.10 -2.69 5.52; N43 -0.83 -1.02 5.29; C44 -0.10 -1.18 6.54; H45 -0.61 -0.60 7.34; H46 -0.07 -2.24 6.86; H47 0.93 -0.80 6.47; Si(l) -0.85 -1.41 1.99; Si(l) 1.99 -1.40 2.03; Si(l) 1.32 1.91 1.99; Si(l) -1.12 1.26 1.93; Si(l) -3.52 0.87 1.95"}}, "notes": ["In RPBE the reactant lies above the free molecule at this structure, so barriers and rates from that state mean little there."], "doubts": ["Some of these results are doubtful; see the notes after them."], "notes_on_the_results": {"doubts": ["Mo((CH3)3CN)2(N(CH3)2)2* moves an atom of the slab or the layer by 0.78 Å, so it doesn't simply lie on the face as that was cut.", "The top moves an atom of the slab or the layer by 0.79 Å, so it doesn't simply lie on the face as that was cut."]}, "run_times": ["a search for a fragment's layers with the learned potential PET-MAD (137 atoms): 3,176 s on 16 vCPUs (AMD EPYC).", "anneals by molecular dynamics, and relaxations with a learned potential, and not DFT (120 atoms): 84 s on one shared H100.", "relaxations with a learned potential, and not DFT (120 atoms): 1 s on one shared H100.", "rev-vdW-DF2 relaxation of a slab in our DFT code, 5 runs (120 atoms): 150 to 373 s each on 16 vCPUs (AMD EPYC, Intel Xeon).", "rev-vdW-DF2 single point on a slab in our DFT code, with a search for lower electronic states, 2 runs (120 atoms): 117 to 469 s each on 16 vCPUs (AMD EPYC).", "a search for a fragment's poses with the learned potential PET-MAD (167 atoms): 4,275 s on 16 vCPUs (Intel Xeon).", "a search for a step's saddles with the learned potential PET-MAD (167 atoms): 2,978 s on 16 vCPUs (Intel Xeon).", "a run of our DFT code that needed more memory, 10 runs (120 to 167 atoms): 392 to 11,037 s each on 16 vCPUs (AMD EPYC, Intel Xeon).", "rev-vdW-DF2 search for a saddle and its ends in our DFT code, with the learned potential PET-MAD choosing the steps (167 atoms): 23,129 s on 32 vCPUs (AMD EPYC).", "rev-vdW-DF2 single point on a slab in our DFT code, with a search for lower electronic states, 2 runs (120 to 167 atoms): 299 to 446 s each on 32 vCPUs (AMD EPYC, Intel Xeon).", "r²SCAN+rVV10 single point on a slab in our DFT code, with a search for lower electronic states, 2 runs (120 to 167 atoms): 321 to 1,016 s each on 16 vCPUs (AMD EPYC, Intel Xeon).", "optB88-vdW single point on a slab in our DFT code, with a search for lower electronic states, 2 runs (120 to 167 atoms): 171 to 193 s each on 16 vCPUs (AMD EPYC).", "RPBE single point on a slab in our DFT code, with a search for lower electronic states, 2 runs (120 to 167 atoms): 98 to 202 s each on 16 vCPUs (AMD EPYC, Intel Xeon).", "rev-vdW-DF2 force constants of an adsorbate by finite differences in our DFT code, 8 runs (167 atoms): 1,481 to 3,957 s each on 32 vCPUs (AMD EPYC, Intel Xeon)."]}